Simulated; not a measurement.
{"formula": "CaAl2O4", "space_group": "P2_1", "property": "band gap under pressure", "method": {"name": "r²SCAN, from cells of slightly less and more volume with the shape and atoms relaxed, at 0 K", "program": "dft", "known_error": "In our tests of r²SCAN on nine mostly stiff crystals without moments, the gap's dE/d ln V was on average 1.0 eV from the measured one and its dE/dP 7 meV per GPa, though a soft crystal's error per GPa can be many times that."}, "notes": ["The remaining notes are on the crystal's structure and ground state.", "The gap in r²SCAN is typically 20 to 30% too narrow, by our tests."], "caution": "Some of these results are doubtful; see the notes after them.", "values": {"gap_slope_with_pressure_meV_per_GPa": 61.2, "gap_slope_with_log_volume_eV": -5.08, "least_direct_gap_slope_with_log_volume_eV": null, "hydrostatic_bulk_modulus_GPa": 83.1}, "structure": {"cell": {"a": 5.072, "b": 8.63, "c": 8.19, "beta": 94.89}, "sites": [["Ca", "2a", 0.2027, 0, 0.0306], ["Ca", "2a", 0.2625, 0.0062, 0.4693], ["Al", "2a", 0.1997, 0.6792, 0.3208], ["Al", "2a", 0.2105, 0.683, 0.7125], ["Al", "2a", 0.2857, 0.343, 0.8149], ["Al", "2a", 0.2817, 0.3528, 0.2034], ["O", "2a", 0.0591, 0.8145, 0.8369], ["O", "2a", 0.08, 0.4966, 0.7399], ["O", "2a", 0.0911, 0.1743, 0.8142], ["O", "2a", 0.0943, 0.7347, 0.5117], ["O", "2a", 0.3624, 0.5008, 0.3451], ["O", "2a", 0.3806, 0.4105, 0.0135], ["O", "2a", 0.4155, 0.8289, 0.2747], ["O", "2a", 0.4406, 0.1765, 0.2632]], "relaxed_in": "r²SCAN", "starting_structure": "a guess, made by putting other elements into another crystal's structure, and relaxing or resizing it with learned potentials"}, "ground_state": {"method": "r²SCAN", "program": "dft", "energy_above_hull_meV_per_atom": 15, "band_gap_eV": 4.98, "magnetic_order": "none"}, "notes_on_the_results": {"notes": ["With 2% less and more volume (steps of 0.02 in ln V), and the shape and atoms relaxed, the pressure changes by +1.66 and −1.66 GPa, which is a bulk modulus of 83.1 GPa. Each 1% of volume changes a by 0.16%, b by 0.36% and c by 0.48%, and the angles too.", "The r²SCAN gap changes by +106 meV when squeezed and by −97 meV when stretched, so dE/d ln V is −5.08 eV and dE/dP is 61.2 meV per GPa.", "The least direct gap changes by +83 meV when squeezed and by −102 meV when stretched. Those make no single slope. The squeezed side alone gives a dE/d ln V of −4.14 eV and the stretched side −5.12, and neither counts as a result.", "The remaining notes are on the crystal's structure and ground state.", "The crystal lies 15 meV per atom above another structure of this formula, one from the Materials Project in space group P2_1/m."]}, "run_times": {"this_property": ["r²SCAN relaxation in a fixed cell, 9 runs (28 atoms, 120 k-points): from 23 s (1 step) to 43 s (4 steps) on 16 vCPUs (AMD EPYC), summing to 5.6 min.", "r²SCAN single point with band energies, 3 runs (28 atoms, 36 k-points, bands at 52 k-points): 16 s each on 16 vCPUs (AMD EPYC), summing to 48 s.", "Together these used 1.7 vCPU-hours."]}}